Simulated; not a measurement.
{"formula": "Ag5BiSe5", "space_group": "C2/m", "property": "relaxed structure and formation energy", "method": {"name": "r²SCAN", "program": "dft", "known_error": "On compounds other than oxides and halides in our tests, it missed measured formation enthalpies by 0.06 eV per atom and volumes by 1.6% on average. Its competing phases and elements may have used any of our builds. Put on one zero, their energies agreed within 0.13 meV per atom in nine of ten, but about one magnetic run in fifty ended in another state."}, "notes": ["A learned potential took the relaxation's first steps, and DFT finished it. No distortion of lower symmetry was looked for, except any that an order of spins or orbitals brings, so the crystal may be unstable against one.", "The values with spin–orbit coupling rest on a further run, with no atom moved. All the others leave it out. In our tests on four compounds of Pb, formation energies lay 0.12 eV per atom below measured enthalpies on average without the coupling, and 0.03 below with it.", "The hull is built from a list of measured and predicted phases of these elements, in the same method. Most of those were relaxed by a learned potential and then loosely by DFT, which in a few left the potential's cell as it was.", "In our tests the cohesive energies of 22 transition metals missed by 0.4 eV per atom on average, and a compound carries its elements' errors in proportion.", "Without spin–orbit coupling, which lowers free atoms of Tl, Pb, Bi and Po, the cohesive energy is too high.", "The states at the Fermi level are averaged over about 0.1 eV.", "A label such as Ag1 counts that element's sites, in the structure's order.", "The formation energy is relative to fcc Ag, rhombohedral Bi and trigonal Se.", "Our list of phases has no other structure of this formula, so none was compared."], "structure": {"cell": {"a": 12.384, "b": 5.533, "c": 7.917, "beta": 108.3}, "sites": [["Ag", "2a", 0, 0, 0], ["Ag", "4i", 0.3347, 0, 0.6757], ["Ag", "4i", 0.347, 0, 0.1613], ["Bi", "2c", 0, 0, 0.5], ["Se", "2d", 0, 0.5, 0.5], ["Se", "4i", 0.1591, 0, 0.3031], ["Se", "4i", 0.175, 0, 0.8449]], "relaxed_in": "r²SCAN", "before_relaxation": {"source": "a calculated one from the Alexandria database", "space_group": "C2/m", "cell": {"a": 12.579, "b": 5.577, "c": 7.948, "beta": 108.31}, "sites": [["Ag", "2a", 0, 0, 0], ["Ag", "4i", 0.3316, 0, 0.6711], ["Ag", "4i", 0.3441, 0, 0.1642], ["Bi", "2c", 0, 0, 0.5], ["Se", "2d", 0, 0.5, 0.5], ["Se", "4i", 0.1588, 0, 0.304], ["Se", "4i", 0.1738, 0, 0.8467]]}}, "values": {"formation_energy_eV_per_atom": -0.111, "energy_above_hull_meV_per_atom": 82, "cohesive_energy_eV_per_atom": 2.77, "band_gap_eV": 0.0, "states_at_fermi_level_per_eV_per_atom": 0.37, "unenhanced_sommerfeld_coefficient_mJ_per_K2_per_mol_of_atoms": 0.87, "density_g_per_cm3": 7.37, "volume_Å3_per_atom": 23.41, "magnetic_order": "none", "formation_energy_with_spin_orbit_eV_per_atom": -0.087, "band_gap_with_spin_orbit_eV": 0.0, "states_at_fermi_level_with_spin_orbit_per_eV_per_atom": 0.37, "dimensions_of_bonding": 3, "is_polar": false, "nearest_neighbours_Å": {"Ag–Se": 2.58, "Bi–Se": 2.77}, "neighbours": {"Ag1": "4 Se (2 at 2.58 and 2 at 2.81 Å) [AgSe₄ square, angles 86 to 94°]", "Ag2": "5 Se at 2.72 to 3.07 Å [AgSe₅ square pyramid]", "Ag3": "5 Se at 2.73 to 2.88 Å [AgSe₅ square pyramid]", "Bi": "6 Se (2 at 2.77, 2 at 2.87 and 2 at 2.90 Å) [BiSe₆ octahedron, angles 86 to 94°]", "Se1": "4 Ag (2 at 2.75 and 2 at 2.81 Å) and 2 Bi at 2.77 Å", "Se2": "5 Ag at 2.58 to 3.07 Å and 1 Bi at 2.87 Å", "Se3": "5 Ag at 2.72 to 2.81 Å and 1 Bi at 2.90 Å"}, "shortest_distances_of_other_pairs_Å": {"Ag–Ag": 3.74, "Ag–Bi": 3.9}, "lowest_mixture_of_other_formulas": [{"formula": "Ag2Se", "space_group": "P2_12_12_1", "share_of_atoms": 0.455, "formation_energy_eV_per_atom": -0.132, "structure_is_from": "the Materials Project"}, {"formula": "AgBiSe2", "space_group": "R-3m", "share_of_atoms": 0.364, "formation_energy_eV_per_atom": -0.322, "structure_is_from": "the Materials Project"}, {"formula": "AgSe2", "space_group": "Pnnm", "share_of_atoms": 0.182, "formation_energy_eV_per_atom": -0.088, "structure_is_by_analogy": true}], "energy_above_that_mixture_meV_per_atom": 82}, "notes_on_the_results": {"notes": ["Through its 4 Se, Ag1 shares edges with 2 Ag and 2 Bi, and corners with 12 Ag (Ag–Se–Ag 86 to 177°). Through its 5 Se, Ag2 shares edges with 5 Ag and 3 Bi, and corners with 9 Ag (Ag–Se–Ag 84 to 180°). Through its 5 Se, Ag3 shares edges with 6 Ag and 2 Bi, and corners with 7 Ag (Ag–Se–Ag 84 to 180°) and 2 Bi. Through its 6 Se, Bi shares edges with 12 Ag, and corners with 4 Ag and 2 Bi (Bi–Se–Bi 180°).", "No lower state came from starting with parallel or opposed spins."]}, "run_times": {"relaxation_and_ground_state": ["The learned potential PET-MAD, first guess at the structure, which DFT may not use (11 atoms): 12 s on 4 vCPUs (AMD EPYC).", "r²SCAN single point, 4 runs (11 atoms): from 19 s (36 k-points, spin-polarised) to 19 s (180 k-points, light settings) on 4 vCPUs (AMD EPYC), summing to 76 s.", "r²SCAN single point, 12 runs: from 9 s (11 atoms, 240 k-points, light settings) to 60 s (22 atoms, 120 k-points, spin-polarised, light settings) on 16 vCPUs, summing to 4.3 min.", "r²SCAN relaxation (11 atoms, 180 k-points, 6 steps): 18 s on 16 vCPUs (AMD EPYC).", "r²SCAN single point with band energies (11 atoms, 200 k-points, bands at 282 k-points): 29 s on 16 vCPUs (AMD EPYC).", "r²SCAN single point with density of states (11 atoms, 72 k-points, 576-point k-mesh for the density of states): 15 s on 16 vCPUs (AMD EPYC).", "r²SCAN+SOC single point with density of states (11 atoms, 72 k-points, 576-point k-mesh for the density of states): 51 s on 16 vCPUs (AMD EPYC).", "Together these used 1.7 vCPU-hours."]}}